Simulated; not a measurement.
{"formula": "Ba5InI4", "space_group": "I4/m", "property": "plasma frequency and Fermi velocity", "method": {"name": "r²SCAN+rVV10", "program": "The DFT code and BoltzTraP2 26.3.1", "known_error": "In our tests on 28 metals, its plasma frequencies missed the measured ones by 13% in the median and were mostly too high, most of all in the magnets Fe and FeSn, at 1.7 and 2.6 times the measured."}, "notes": ["BoltzTraP2 interpolated the bands from 181 irreducible k-points. The sums over the Fermi surface are at 300 K, without spin–orbit coupling. The plasma frequency is Drude's, unscreened. All electrons are taken to have one mean free path λ, which isn't calculated. Correlations that make electrons heavier are left out."], "values": {"plasma_frequency_eV": 1.8, "rms_fermi_velocity_1e5_m_per_s": 4.09, "resistivity_times_mean_free_path_1e-16_ohm_m2": 63.0, "lowest_plasma_frequency_eV": 1.63, "highest_plasma_frequency_eV": 2.11, "resistivity_times_mean_free_path_along_best_axis_1e-16_ohm_m2": 48.4, "resistivity_times_mean_free_path_along_worst_axis_1e-16_ohm_m2": 74.2}, "structure": {"cell": {"a": 11.176, "c": 7.011}, "sites": [["Ba", "2a", 0, 0, 0], ["Ba", "8h", 0.2144, 0.4001, 0], ["In", "2b", 0, 0, 0.5], ["I", "8h", 0.0937, 0.6921, 0]], "relaxed_in": "r²SCAN+rVV10", "starting_structure": "a calculated one from the Alexandria database"}, "ground_state": {"method": "r²SCAN+rVV10", "program": "dft", "energy_above_hull_meV_per_atom": 0, "magnetic_order": "none"}, "notes_on_the_results": {"notes": ["The plasma frequency is 1.63 eV in the ab plane and 2.11 along c, with a root mean square of 1.80. On their own k-mesh, these sums have 0.33 states per eV and atom at the Fermi level.", "The resistivity times λ is 74.2 × 10⁻¹⁶ Ω m² in the ab plane and 48.4 along c, with a harmonic mean of 63.0."]}, "run_times": {"this_property": ["r²SCAN+rVV10 single point with band energies, 5 runs (10 atoms, 108 k-points): from 9 s (bands at 181 k-points) to 45 s (bands at 320 k-points) on 16 vCPUs, summing to 99 s.", "BoltzTraP2, band interpolation and Boltzmann transport, 3 runs (10 atoms, 6 bands): from 3 s (75 irreducible k-points) to 4 s (181 irreducible k-points) on 4 vCPUs (AMD EPYC), summing to 11 s.", "Together these used 27 vCPU-minutes."]}}